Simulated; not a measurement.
{"formula": "Hf3NbC4", "space_group": "Cmmm", "property": "relaxed structure and formation energy", "method": {"name": "r²SCAN", "program": "dft", "known_error": "On alloys and other crystals with few anions or none in our tests, it missed measured formation enthalpies by 0.05 eV per atom and volumes by 1.5% on average. Its competing phases and elements may have used one too. Put on one zero, their energies agreed within 0.13 meV per atom in nine of ten, but about one magnetic run in fifty ended in another state."}, "notes": ["A learned potential took the relaxation's first steps, and DFT finished it. No distortion of lower symmetry was looked for, except any that an order of spins or orbitals brings, so the crystal may be unstable against one.", "The values with spin–orbit coupling rest on a further run, with no atom moved. All the others leave it out.", "The hull is built from a list of measured and predicted phases of these elements, in the same method. Most of those were relaxed by a learned potential and then loosely by DFT, which in a few left the potential's cell as it was.", "In our tests the cohesive energies of 22 transition metals missed by 0.4 eV per atom on average, and a compound carries its elements' errors in proportion.", "The states at the Fermi level are averaged over about 0.1 eV.", "A label such as Hf1 counts that element's sites, in the structure's order.", "The formation energy is relative to hcp Hf, bcc Nb and graphite.", "Our list of phases has no other structure of this formula, so none was compared."], "structure": {"cell": {"a": 6.51, "b": 9.177, "c": 3.25}, "sites": [["Hf", "2a", 0, 0, 0], ["Hf", "4f", 0.25, 0.25, 0.5], ["Nb", "2b", 0.5, 0, 0], ["C", "4h", 0.255, 0, 0.5], ["C", "4i", 0, 0.2529, 0]], "relaxed_in": "r²SCAN", "before_relaxation": {"source": "a calculated one from the Alexandria database", "space_group": "Cmmm", "cell": {"a": 6.518, "b": 9.205, "c": 3.263}, "sites": [["Hf", "2a", 0, 0, 0], ["Hf", "4f", 0.25, 0.25, 0.5], ["Nb", "2b", 0.5, 0, 0], ["C", "4h", 0.2542, 0, 0.5], ["C", "4i", 0, 0.2525, 0]]}}, "values": {"formation_energy_eV_per_atom": -0.989, "energy_above_hull_meV_per_atom": 1, "cohesive_energy_eV_per_atom": 7.99, "band_gap_eV": 0.0, "states_at_fermi_level_per_eV_per_atom": 0.19, "unenhanced_sommerfeld_coefficient_mJ_per_K2_per_mol_of_atoms": 0.45, "density_g_per_cm3": 11.57, "volume_Å3_per_atom": 12.13, "magnetic_order": "none", "formation_energy_with_spin_orbit_eV_per_atom": -0.989, "band_gap_with_spin_orbit_eV": 0.0, "states_at_fermi_level_with_spin_orbit_per_eV_per_atom": 0.19, "dimensions_of_bonding": 3, "is_polar": false, "nearest_neighbours_Å": {"Nb–C": 2.27, "Hf–C": 2.29}, "neighbours": {"Hf1": "6 C at 2.32 Å, 10 Hf at 3.25 Å and 2 Nb at 3.25 Å [HfC₆ octahedron]", "Hf2": "6 C (2 at 2.29 and 4 at 2.30 Å), 8 Hf at 3.25 Å and 4 Nb at 3.25 Å [HfC₆ octahedron]", "Nb": "6 C (2 at 2.27 and 4 at 2.28 Å), 10 Hf at 3.25 Å and 2 Nb at 3.25 Å [NbC₆ octahedron]", "C1": "2 Nb at 2.28 Å and 4 Hf (2 at 2.29 and 2 at 2.32 Å)", "C2": "1 Nb at 2.27 Å and 5 Hf (4 at 2.30 and 1 at 2.32 Å)"}, "lowest_mixture_of_other_formulas": [{"formula": "Hf5NbC6", "space_group": "C2/m", "share_of_atoms": 0.75, "formation_energy_eV_per_atom": -1.027, "structure_is_from": "Alexandria"}, {"formula": "HfNbC2", "space_group": "R-3m", "share_of_atoms": 0.25, "formation_energy_eV_per_atom": -0.88, "structure_is_from": "the Materials Project"}], "energy_above_that_mixture_meV_per_atom": 1}, "notes_on_the_results": {"notes": ["The relaxed crystal is itself among the listed phases, one from Alexandria.", "No lower state came from starting with parallel or opposed spins."]}, "run_times": {"relaxation_and_ground_state": ["The learned potential PET-MAD, first guess at the structure, which DFT may not use (8 atoms): 12 s on 4 vCPUs (Intel Xeon).", "r²SCAN single point, 8 runs (8 atoms): from 9 s (336 k-points, light settings) to 18 s (960 k-points) on 4 vCPUs (AMD EPYC), summing to 1.7 min.", "r²SCAN single point, 4 runs (16 atoms, spin-polarised, light settings): from 12 s (192 k-points) to 15 s (224 k-points) on 16 vCPUs (AMD EPYC), summing to 52 s.", "r²SCAN relaxation, 2 runs (8 atoms): 10 s (384 k-points, 5 steps) and 10 s (960 k-points, 4 steps) on 16 vCPUs (AMD EPYC).", "r²SCAN single point with band energies (8 atoms, 432 k-points, bands at 336 k-points): 11 s on 16 vCPUs (AMD EPYC).", "r²SCAN single point with density of states (8 atoms, 225 k-points, 1,800-point k-mesh for the density of states): 10 s on 16 vCPUs (AMD EPYC).", "r²SCAN+SOC single point with density of states (8 atoms, 225 k-points, 1,800-point k-mesh for the density of states): 26 s on 16 vCPUs (AMD EPYC).", "Together these used 39 vCPU-minutes."]}}